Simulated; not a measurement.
{"formula": "K4As2O5", "space_group": "Cm", "property": "relaxed structure and formation energy", "method": {"name": "r²SCAN", "program": "dft", "known_error": "On oxides and halides in our tests, it missed measured formation enthalpies by 0.07 eV per atom and volumes by 1% on average. Its competing phases and elements may have used any of our builds. Put on one zero, their energies agreed within 0.13 meV per atom in nine of ten, but about one magnetic run in fifty ended in another state."}, "notes": ["A learned potential took the relaxation's first steps, and DFT finished it. No distortion of lower symmetry was looked for, except any that an order of spins or orbitals brings, so the crystal may be unstable against one.", "The hull is built from a list of measured and predicted phases of these elements, in the same method. Most of those were relaxed by a learned potential and then loosely by DFT, which in a few left the potential's cell as it was.", "A label such as K1 counts that element's sites, in the structure's order.", "The formation energy is relative to bcc K, black As (not its usual form) and O₂ molecules.", "The gap in r²SCAN is typically 20 to 30% too narrow, by our tests."], "caution": "Some of these results are doubtful; see the notes after them.", "values": {"formation_energy_eV_per_atom": -1.719, "energy_above_hull_meV_per_atom": 26, "cohesive_energy_eV_per_atom": 3.84, "band_gap_eV": 3.85, "gap_is_direct": false, "least_direct_gap_eV": 3.96, "density_g_per_cm3": 3.02, "volume_Å3_per_atom": 19.3, "magnetic_order": "none", "dimensions_of_bonding": 3, "is_polar": true, "nearest_neighbours_Å": {"As–O": 1.73, "K–O": 2.59}, "neighbours": {"K1": "6 O (2 at 2.78, 2 at 2.93 and 2 at 3.21 Å), 6 As at 3.49 to 3.83 Å and 4 K at 3.65 to 3.76 Å", "K2": "4 O (2 at 2.59 and 2 at 2.65 Å), 8 K at 3.42 to 3.74 Å and 1 As at 3.66 Å [1 more As at 3.82 Å]", "K3": "6 O (2 at 2.84, 2 at 2.86 and 2 at 2.88 Å), 5 K at 3.42 to 3.69 Å and 5 As at 3.46 to 3.83 Å [1 more O at 3.89 Å]", "K4": "7 O at 2.63 to 3.02 Å and 2 As at 3.30 and 3.33 Å [2 more As at 3.83 Å]", "As1": "3 O (2 at 1.73 and 1 at 1.88 Å) and 9 K at 3.30 to 3.83 Å", "As2": "3 O (2 at 1.73 and 1 at 1.83 Å) and 8 K at 3.33 to 3.66 Å", "O1": "2 As at 1.83 and 1.88 Å (137° apart) and 3 K (1 at 2.63 and 2 at 3.21 Å)", "O2 and O3": "1 As at 1.73 Å and 5 K at 2.59 to 3.02 Å"}, "lowest_mixture_of_other_formulas": [{"formula": "K3AsO4", "space_group": "Pnma", "share_of_atoms": 0.909, "formation_energy_eV_per_atom": -1.88, "structure_is_by_analogy": true}, {"formula": "K3As11", "space_group": "Pbcn", "share_of_atoms": 0.053, "formation_energy_eV_per_atom": -0.348, "structure_is_from": "the Materials Project"}, {"formula": "K3As7", "space_group": "Pbca", "share_of_atoms": 0.038, "formation_energy_eV_per_atom": -0.462, "structure_is_from": "the Materials Project"}], "energy_above_that_mixture_meV_per_atom": 26}, "structure": {"cell": {"a": 9.324, "b": 6.254, "c": 7.38, "beta": 99.43}, "sites": [["K", "2a", 0, 0, 0], ["K", "2a", 0.0097, 0, 0.508], ["K", "2a", 0.3332, 0, 0.3473], ["K", "2a", 0.6633, 0, 0.641], ["As", "2a", 0.3703, 0, 0.8386], ["As", "2a", 0.6636, 0, 0.1904], ["O", "2a", 0.5651, 0, 0.9549], ["O", "4b", 0.0885, 0.2827, 0.2866], ["O", "4b", 0.3835, 0.2161, 0.6962]], "relaxed_in": "r²SCAN", "before_relaxation": {"source": "a calculated one from the Open Quantum Materials Database", "space_group": "Cm", "cell": {"a": 9.271, "b": 6.283, "c": 7.427, "beta": 98.67}, "sites": [["K", "2a", 0, 0, 0], ["K", "2a", 0.0061, 0, 0.5074], ["K", "2a", 0.3326, 0, 0.3484], ["K", "2a", 0.6613, 0, 0.6407], ["As", "2a", 0.3646, 0, 0.8393], ["As", "2a", 0.6644, 0, 0.1885], ["O", "2a", 0.5631, 0, 0.9536], ["O", "4b", 0.0889, 0.28, 0.2878], ["O", "4b", 0.3792, 0.2184, 0.6956]]}}, "notes_on_the_results": {"notes": ["Through its 3 O, each As shares a corner with 1 As (As–O–As 137°). That count leaves out K.", "Learned potentials relaxed some other structures of this formula and put them higher, and DFT didn't calculate them, so one may still be lower. The nearest is in space group P-1, and is estimated to lie about 30 meV per atom higher.", "The relaxed crystal is itself among the listed phases, one from OQMD.", "No moments survive from a start with parallel spins.", "The band gap is indirect, from the zone-boundary point k = (1, 0, 0) to Γ. The least direct gap lies at Γ. Here k is in the reciprocal axes of the conventional cell."]}, "run_times": {"relaxation_and_ground_state": ["The learned potential PET-MAD, first guess at the structure, which DFT may not use (11 atoms): 13 s on 4 vCPUs (AMD EPYC).", "r²SCAN single point, 2 runs (11 atoms): 20 s (192 k-points) and 28 s (48 k-points, spin-polarised) on 4 vCPUs (Intel Xeon Platinum 8488C).", "r²SCAN relaxation (11 atoms, 48 k-points, 6 steps): 25 s on 4 vCPUs (Intel Xeon Platinum 8375C).", "r²SCAN single point with band energies, 2 runs (11 atoms, 48 k-points): 8 s (bands at 10 k-points) and 20 s (bands at 103 k-points) on 4 vCPUs.", "Together these used 7.6 vCPU-minutes."]}}